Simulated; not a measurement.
{"formula": "Na4HgP2", "space_group": "R-3m", "property": "point defect", "of": {"defect": "Hg on Na's site", "site": ["Na", "6c", 0, 0, 0.4019]}, "method": {"name": "HSE06 supercell at one k-point, with the atoms held where r²SCAN+rVV10 left them after a search in PBEsol, and corrected for its size", "program": "VASP 6.6.1, with our DFT code for the band gap and the permittivities, and pydefect 0.10.1 for the correction"}, "notes": ["Charges from +1 to −1 were calculated, in a supercell of 56 atoms whose images lie 9.9 Å apart. There, at one mean-value k-point, away from Γ, VASP relaxed 13 defect structures with PBEsol, and then, with r²SCAN+rVV10, the best at each charge that the defect held. A relaxation stops, often at its first step in the second functional, once it is predicted to gain under 4 meV more in the first or 8 meV in the second, and that gain is counted. One that runs out of steps may have up to 50 meV left. The size correction (after Kumagai and Oba) uses a static permittivity of 6.9 to 11.9 by axis. Of two sites it is on the one that is lowest at a charge of +1, by 0.18 eV in PBEsol. Its other charges were started only there, and on another site its levels may differ.", "Only the nearest neighbours are listed, so longer bonds may be left out.", "The remaining notes are on the crystal's structure and ground state.", "Without spin–orbit coupling, a narrow gap in r²SCAN+rVV10 of a compound of Sb, Te, Hg or Tl can be too wide as well as too narrow."], "caution": "Some of these results are doubtful; see the notes after them.", "structure": {"cell": {"a": 4.949, "c": 25.442}, "sites": [["Na", "6c", 0, 0, 0.2066], ["Na", "6c", 0, 0, 0.4019], ["Hg", "3a", 0, 0, 0], ["P", "6c", 0, 0, 0.0937]], "relaxed_in": "r²SCAN+rVV10", "starting_structure": "a measured one from the Crystallography Open Database"}, "values": {"host_band_gap_eV": 1.58}, "ground_state": {"method": "r²SCAN+rVV10", "program": "our DFT code", "energy_above_hull_meV_per_atom": 0, "magnetic_order": "none"}, "notes_on_the_results": {"notes": ["VASP then ran HSE06 on four of the defect's structures and on the perfect cell, with the atoms held. Those are the states that were stable in r²SCAN or might become so, and the hybrid hasn't tested any other charge. The valence-band top is the perfect cell's highest level, moved by r²SCAN's step from its k-point to the true top, and the gap of 1.6 eV is HSE06's by our DFT code. These values leave out spin–orbit coupling, which narrows the ground state's gap by 0.06 eV.", "As the Fermi level rises through the gap, the defect's charge seems to go from +1 to −1. (+1/−1) isn't settled: at a charge of 0, the study in r²SCAN, with self-interaction taken out, traps its electron, and the hybrid binds it less than that study does, and by under 0.6 eV if at all, on a structure from that study. Whatever that state's energy, the charges +1 and −1 cross 1.04 eV above the valence-band top and 0.54 eV below the conduction-band bottom, so the donor level is at least that deep. The charge of −1 may not be stable at all, since the state at a charge of 0 may lie lower.", "Counting from the valence-band top, the study from r²SCAN+rVV10's energies, in the same gap, has (+1/0) at 0.70 eV; (0/−1) unsettled at 0.98 eV. That study's energy at a charge of 0 isn't plain r²SCAN's, whose self-interaction tends to spread a carrier. The trapped electron's energy is taken from its orbital, as calculated in the same structure without that carrier. Not all of that study's levels are settled.", "At a charge of +1, it has 3 P at 2.68 Å and 3 Na at 3.11 to 3.14 Å, where Na had 3 P at 2.93 Å, 3 Na at 3.22 Å and 3 Hg at 3.35 Å (of which 3 Hg are now 3.59 to 3.64 Å away), and lies 0.6 Å off the site. At a charge of −1, it has 3 Hg at 3.06 Å, 3 P at 3.45 to 3.48 Å and 7 Na at 3.50 to 3.78 Å, where Na had 3 P at 2.93 Å, 3 Na at 3.22 Å and 3 Hg at 3.35 Å, and lies 1.1 Å off the site.", "With self-interaction taken out, the study in r²SCAN traps an electron 0.88 eV from the conduction-band bottom, at a charge of 0. Methods can differ by half an eV or more on such a carrier, even on one structure.", "These further numbers aren't settled. A state at a charge of 0 isn't counted, since a carrier is bound less than in r²SCAN with its self-interaction taken out. If it is counted, then by HSE06's own states, at +1, 0 and −1, the metastable (+1/0) lies 0.50 eV below the conduction-band bottom."], "on_the_method": {"known_error": "This sort of defect wasn't checked systematically, but donors' levels deeper than 0.1 eV were 0.3 eV from measured ones on average, and anion vacancies' 0.5 eV."}}, "run_times": {"this_property": ["Our DFT code, r²SCAN single point, 2 runs (7 atoms): 5 s (50 k-points) and 8 s (256 k-points) on 4 vCPUs (AMD EPYC).", "Our DFT code, r²SCAN single point with band energies, 4 runs (7 atoms, 50 k-points): from 6 s (bands at 19 k-points) to 8 s (bands at 56 k-points) on 4 vCPUs (AMD EPYC), summing to 28 s.", "Our DFT code, HSE06 single point with band energies (7 atoms, 108 k-points, bands at 3 k-points): 36 s on 16 vCPUs (Intel Xeon).", "Our DFT code, r²SCAN single point with band energies (7 atoms, 108 k-points, bands at 4 k-points): 7 s on 4 vCPUs (Intel Xeon).", "Our DFT code, r²SCAN DFPT Γ-point phonons, permittivity and Born charges with their ground state (7 atoms, 108 k-points, further k-points of its own for the field's response): 50 s on 16 vCPUs (Intel Xeon).", "pydefect, finite-size charge corrections, 20 runs: 1 to 5 s each on 4 vCPUs, summing to 49 s.", "Its runs, timed or not, include those on the perfect crystal, and the semilocal search for the defect's structures."]}}